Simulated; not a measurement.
{"formula": "Mg2V2O7", "space_group": "P-1", "property": "lattice thermal conductivity", "of": {"temperature_K": 300}, "method": {"name": "the phonons' Boltzmann equation with three-phonon, four-phonon and isotope scattering, and wave-like tunnelling between branches, on forces from r²SCAN", "program": "The DFT code, phono3py 4.13 and FourPhonon 1.3, with our own scripts for the force constants", "known_error": "In our test of r²SCAN near 300 K on 44 crystals that are bonded in three dimensions, it lay typically 13% above single crystals' measured values and 50% above polycrystals', and one in ten was off by a factor of 2."}, "notes": ["The conductivity is a mean over directions, for the perfect lattice as it is at 0 K, whether or not that survives to this temperature.", "The force constants were fitted to the forces in 142 randomly displaced supercells, with Born charges found by perturbation theory with r²SCAN.", "The strongest bonds set the cubic forces' share, which says little of a loosely held atom.", "The carriers' medians are weighted by the heat that each mode carries, and that of the free path needn't be the product of the other two. These medians follow whichever modes still carry the heat, so more scattering can raise them.", "Branches are counted from the lowest at each wavevector.", "The phonons' mesh has 315 wavevectors, and a listed mode's share of the heat is that of all its equivalent wavevectors together. The modes nearest Γ also stand for the longer waves that the mesh misses, so their shares, and those of the lowest frequencies, depend on the mesh. The four-phonon rates are sampled at random, so the lifetime and share of a mode that is scattered mostly that way can be far off.", "Tunnelling between branches is in the conductivity, and is left out of the shares of the heat and of the medians. Tunnelling isn't calculated again for any figure in grains, with one isotope or without four-phonon scattering.", "The grains' walls are taken to scatter every phonon.", "Wavevectors q are in the reciprocal axes of the conventional cell.", "The remaining notes are on the crystal's structure and ground state.", "A real form can lie above another if it is made at high pressure or temperature. DFT can also misrank two forms, as r²SCAN puts rutile above anatase, and hcp Co above bcc.", "In our tests on thirteen oxides of pentavalent V, the gap in r²SCAN was from 13% narrower than the measured one to 30% wider, and more often wider."], "structure": {"cell": {"a": 4.93, "b": 5.407, "c": 10.593, "alpha": 101.01, "beta": 102.38, "gamma": 98.56}, "sites": [["Mg", "2i", 0.012, 0.2896, 0.084], ["Mg", "2i", 0.0738, 0.2869, 0.5832], ["V", "2i", 0.3575, 0.2905, 0.8634], ["V", "2i", 0.4621, 0.1524, 0.3598], ["O", "2i", 0.1325, 0.4599, 0.7863], ["O", "2i", 0.1925, 0.0784, 0.933], ["O", "2i", 0.2095, 0.0543, 0.4379], ["O", "2i", 0.2642, 0.6147, 0.5402], ["O", "2i", 0.2929, 0.5813, 0.0449], ["O", "2i", 0.317, 0.2636, 0.2345], ["O", "2i", 0.3981, 0.1193, 0.7096]], "relaxed_in": "r²SCAN", "starting_structure": "a measured one from the Crystallography Open Database"}, "values": {"conductivity_W_per_m_K": 2.5, "conductivity_by_axis_W_per_m_K": {"a": 2.6, "b": 2.6, "c": 2.2}, "principal_conductivities_W_per_m_K": [2.2, 2.5, 2.8], "isotopically_pure_conductivity_W_per_m_K": 2.5, "conductivity_in_100_nm_grains_W_per_m_K": 2.2, "lattice_thermal_diffusivity_mm2_per_s": 1.0, "isochoric_heat_capacity_MJ_per_m3_K": 2.48, "heat_carriers": {"median_free_path_nm": 7.0, "median_speed_km_per_s": 3.0, "median_lifetime_ps": 2.2, "percent_of_heat_capacity_that_carries_half_the_heat": 1.2}, "frequency_below_which_heat_is_carried_cm-1": {"50%": 81, "90%": 316}, "percent_of_heat_by_frequency_cm-1": {"0 to 50": 31, "50 to 100": 29, "100 to 150": 13, "150 to 200": 7, "200 to 250": 5, "250 to 300": 3, "300 to 350": 3, "350 to 400": 2, "400 to 450": 1, "over 450": 4}, "percent_of_heat_by_branch": {"1": 17, "2": 27, "3": 10, "4": 8, "5": 4, "6": 2, "7 to 66": 32}, "modes_that_carry_the_most_heat": [{"branch": 1, "at": "q = (1/9, 0, 0)", "equivalent_wavevectors": 2, "frequency_cm-1": 29, "speed_km_per_s": 3.8, "lifetime_ps": 21, "percent_of_heat": 3.1}, {"branch": 2, "at": "q = (0, 0, 1/5)", "equivalent_wavevectors": 2, "frequency_cm-1": 26, "speed_km_per_s": 3.9, "lifetime_ps": 20, "percent_of_heat": 2.5}, {"branch": 2, "at": "q = (1/9, 0, −1/5)", "equivalent_wavevectors": 2, "frequency_cm-1": 35, "speed_km_per_s": 3.8, "lifetime_ps": 17, "percent_of_heat": 2.4}, {"branch": 1, "at": "q = (0, 1/7, −1/5)", "equivalent_wavevectors": 2, "frequency_cm-1": 37, "speed_km_per_s": 3.6, "lifetime_ps": 16, "percent_of_heat": 2.3}, {"branch": 2, "at": "q = (1/9, −1/7, 0)", "equivalent_wavevectors": 2, "frequency_cm-1": 40, "speed_km_per_s": 3.7, "lifetime_ps": 15, "percent_of_heat": 2.2}, {"branch": 2, "at": "q = (0, 1/7, 0)", "equivalent_wavevectors": 2, "frequency_cm-1": 37, "speed_km_per_s": 4.0, "lifetime_ps": 10, "percent_of_heat": 2.0}, {"branch": 2, "at": "q = (1/9, 0, 0)", "equivalent_wavevectors": 2, "frequency_cm-1": 32, "speed_km_per_s": 4.0, "lifetime_ps": 12, "percent_of_heat": 1.9}, {"branch": 3, "at": "q = (1/9, 0, 0)", "equivalent_wavevectors": 2, "frequency_cm-1": 58, "speed_km_per_s": 6.9, "lifetime_ps": 3.6, "percent_of_heat": 1.7}], "heat_capacity_weighted_anharmonic_linewidth_percent_of_frequency": 3.9, "cubic_forces_at_classical_thermal_displacements_percent_of_harmonic": 15, "four_phonon_percent_of_heat_carrying_phonons_scattering": 16, "tunnelling_percent_of_conductivity": 30}, "ground_state": {"method": "r²SCAN", "program": "dft", "energy_above_hull_meV_per_atom": 9, "magnetic_order": "none"}, "notes_on_the_results": {"notes": ["The direction of the lowest principal value lies 14° from c.", "The conductivity would be 16% higher without four-phonon scattering, and unchanged in the relaxation-time approximation.", "Our own correction for the longest sound waves, which phono3py's mesh samples poorly, gives 10% of the conductivity.", "A separate calculation of its harmonic spectrum, by frozen waves, found no imaginary mode at its own wavevectors.", "The remaining notes are on the crystal's structure and ground state.", "The crystal lies 9 meV per atom above another structure of this formula, a measured one (COD 9009746) in space group P2_1/c."]}, "run_times": {"this_property": ["Drawing of randomly displaced supercells: 4 s on 4 vCPUs (AMD EPYC).", "r²SCAN single point, 128 runs: from 8 s (66 atoms, 6 k-points) to 39 s (110 atoms, 6 k-points) on 16 vCPUs, summing to 34 min.", "r²SCAN single point, 18 runs: from 14 s to 20 s (both of those: 66 atoms, 4 k-points) on 4 vCPUs (AMD EPYC), summing to 5.0 min.", "r²SCAN DFPT permittivity and Born charges with their ground state (22 atoms, 40 k-points, further k-points of its own for the field's response): 9 s on 16 vCPUs (AMD EPYC).", "phono3py and FourPhonon, phonon Boltzmann transport with three-phonon scattering and randomly sampled four-phonon processes, after a fit of force constants to given forces (22 atoms, 315 three-phonon q-points): 19 min on 16 vCPUs (AMD EPYC).", "Together these used 15 vCPU-hours."]}}